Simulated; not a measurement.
{"step": "cyclo[CH(SiCl)CHCHCHCH]* → cyclo[CH(Si)CHCHCHCH]* + Cl*", "face": "CsCl-type RuSi(110)", "about": "Part of a network of reactions for the thermal atomic layer deposition of RuSi on itself. The slab was cut from the crystal at rev-vdW-DF2's lattice (a = 2.931 Å), and is 6.3 Å thick, with its lowest 50% of atoms held and Ru and Si outermost. In rev-vdW-DF2 it had the lowest surface energy of 8 endings of 5 low-index faces that aren't polar, each in its smallest cell, at chemical potentials midway between those of the film's equilibria with its two neighbouring solids. In rev-vdW-DF2's tests of this slab with Cl, CO and an adatom, a finer k-mesh than the energies' moved an energy of adsorption by up to 0.03 eV (1.5%), a wider cell (where the site was the same) by 0.02 eV (1.1%), and more held layers by 0.04 eV (2.2%), where the percentages are of those energies' mean size. The film is taken to be this form of the crystal, though it may grow in another, or be amorphous.", "method": "Plane-wave PAW DFT in our DFT code. rev-vdW-DF2 made the structures and vibrations, from starts that learned potentials proposed, and r²SCAN+rVV10, optB88-vdW and RPBE are single points on those structures. optB88-vdW is close kin to rev-vdW-DF2, so their agreement shows little, and RPBE has no dispersion, so it binds large fragments too weakly. A star marks what is adsorbed. Each fragment is alone in its cell on a clean face, where a film that grows is crowded and rough. Energies are electronic, with no zero-point energy unless they say so. The slab is Ru32Si32, with its lowest 32 atoms held, in a cell of 0.97 nm² by 22.5 Å, with a dipole correction. Its k-mesh is 2×2 shifted for structures and 3×3 for energies, which are extrapolated from a Gaussian smearing of 0.2 eV. Each energy had a search for lower electronic states. rev-vdW-DF2's also tested for a magnet, and the other methods have spin only where it found one. Wavenumbers are with the slab held still, so by the reduced mass the stretch of a bond to one of its atoms is too low, by up to about half where that atom is much the lighter. Reactants and products are each at their lowest found, and apart, from runs that aren't among those timed here. Atoms count as bonded within 1.22 times the sum of their covalent radii plus 0.1 Å, and hollows of different stacking aren't told apart.", "search": "The learned potential PET-MAD began 18 scans and 40 guesses with the bonds half made, and refined the lowest, which it also tried at 24 other places. Another learned potential climbed from 32 copies of the lowest tops. DFT tried 3 of the lowest paths, and a lower one may exist. Moves between sites and conformers are taken to be faster than the step. One calculator jumped between all these structures, which is the likely cause of any warning on its trajectory's energy.", "known_errors": ["Against 15 barriers of small molecules on Ru, Rh, Ir and NiAl, derived from measurements (three are those of functionals that match molecular beams, one of them RPBE), the mean absolute error was 0.41 eV (46% of the mean size) in rev-vdW-DF2, 0.50 (55%) in r²SCAN+rVV10, 0.35 (39%) in optB88-vdW and 0.16 (18%) in RPBE. On average rev-vdW-DF2 put the 7 from the gas 0.56 eV (77%) too low, the 5 splittings on the surface 0.29 eV (31%) too low and the 3 recombinations 0.28 eV (22%) too high. In rev-vdW-DF2, 29 differences between them of over 0.2 eV (0.87 on average) were 58% off, and 86% had the right sign. So rev-vdW-DF2 missed our pass mark (0.2 eV and 25%, with differences under 50% off and 85% right in sign). RPBE met it. Trends between faces are barely tested. No measured case had a halogen, a precursor or a large ligand, or was on Mo or a silicide.", "A random 162 steps were searched again on PET-MAD alone, about three times as hard and from another seed. In rev-vdW-DF2 its top was over 0.1 eV lower (about 14% of a typical barrier) in 24, and that much higher in 11. Only 10 of the lower ones were converged saddles that lead to the products, and those were at most 0.5 eV lower.", "As a test of the program alone, VASP made r²SCAN+rVV10 single points on the same structures for 1099 steps of smaller fragments without spin. Its barriers differed from our DFT code's by a mean 0.004 eV (0.6% of their mean size), and by at most 0.03."], "outcome": "The top is a saddle that was converged on DFT's forces, with a negative curvature along its mode. DFT relaxations from its two sides gave the structures before and after it. Those could stop at 0.05 eV/Å, so either may be a shelf and no true minimum.", "top_above_the_reactants_eV": {"rev-vdW-DF2": 1.05, "r²SCAN+rVV10": 1.25, "optB88-vdW": 0.95, "RPBE": 1.12, "range": "0.30 eV, 27% of their mean size (0.30 eV without RPBE)"}, "reaction_energy_eV": {"rev-vdW-DF2": 0.84, "r²SCAN+rVV10": 0.92, "optB88-vdW": 0.89, "RPBE": 1.08, "range": "0.24 eV, 26% of their mean size (0.08 eV without RPBE)", "signs": "agree"}, "rates": {"about": "By transition-state theory, at kT/h over the highest in free energy of the top and the two sides, with no tunnelling, diffusion or count of equivalent paths. Where two fragments meet, a constant is per site, and is to be multiplied by both coverages. The adsorbate's atoms vibrate harmonically on a rigid slab, with imaginary modes and those under 50 cm⁻¹ raised to that, which understates the entropy of what is loosely bound.", "°C": [200, 300, 400], "forward": {"rev-vdW-DF2_zero_point_change_to_the_top_eV": -0.02, "rev-vdW-DF2_prefactor_over_the_top_at_300_°C_per_s": "2.4e+12", "log10_rate_constant_per_s": {"rev-vdW-DF2": [1.4, 3.3, 4.7], "r²SCAN+rVV10": [-0.7, 1.6, 3.2], "optB88-vdW": [2.5, 4.2, 5.5], "RPBE": [0.7, 2.8, 4.2], "range": [3.2, 2.6, 2.3], "range_without_RPBE": [3.2, 2.6, 2.3]}}, "backward": {"rev-vdW-DF2_zero_point_change_to_the_top_eV": 0.0, "rev-vdW-DF2_prefactor_over_the_top_at_300_°C_per_s": "1.7e+12", "log10_rate_constant_per_s": {"rev-vdW-DF2": [9.9, 10.3, 10.6], "r²SCAN+rVV10": [8.8, 9.4, 9.8], "optB88-vdW": [11.6, 11.7, 11.8], "RPBE": [11.8, 11.9, 12.0], "range": [3.0, 2.5, 2.2], "range_without_RPBE": [2.8, 2.3, 2.0]}}}, "in_rev-vdW-DF2": {"apart": {"cyclo[CH(SiCl)CHCHCHCH]*": "Si to 2 Ru and 1 Si; C to 1 Ru (×4)", "Cl*": "Cl to 2 Ru", "cyclo[CH(Si)CHCHCHCH]*": "Si to 2 Ru and 1 Si; C to 1 Ru (×4)"}, "along_the_path": {"before": {"eV_against_the_top_on_the_structures_mesh": -1.1, "parting_Cl1–Si2_Å": 2.1, "bonded": "Si to 2 Ru and 1 Si; C to 1 Ru (×4)"}, "top": {"eV_against_the_top_on_the_structures_mesh": 0.0, "parting_Cl1–Si2_Å": 2.91, "bonded": "Cl to 1 Si; Si to 2 Ru and 1 Si; C to 1 Ru (×4)"}, "after": {"eV_against_the_top_on_the_structures_mesh": -0.29, "parting_Cl1–Si2_Å": 4.9, "bonded": "Cl to 2 Ru; Si to 2 Ru and 1 Si; C to 1 Ru (×4)"}}, "at_the_top": {"bonds_to_the_slab_Å": {"Cl1–Si(s)": [2.26], "Si2–Ru(s)": [2.35, 2.35], "Si2–Si(s)": [2.46], "C5–Ru(s)": [2.37], "C7–Ru(s)": [2.27], "C9–Ru(s)": [2.27], "C11–Ru(s)": [2.37]}, "own_bonds_Å": {"Si2–C3": 1.97, "C3–C5": 1.53, "C5–C7": 1.42, "C7–C9": 1.49, "C3–C11": 1.53, "C9–C11": 1.42}, "bader_charge_e": -0.44, "bader_charges_e": {"Cl1": -0.71, "Si2": 1.01, "C3": -0.56, "C5": -0.11, "C7": -0.12, "C9": -0.12, "C11": -0.11}, "work_function_eV": {"clean": 5.14, "with_it": 4.47}, "d_band_centre_of_the_bonded_atoms_when_clean_eV": -1.33, "largest_move_of_a_slab_atom_Å": 0.67, "wavenumbers_cm-1": "69i 72 136 141 183 214 228 264 301 320 358 411 569 631 735 754 783 784 850 900 900 954 957 1024 1037 1051 1140 1222 1296 1321 1373 2883 3082 3090 3101 3104", "structure_Å": "Cl1 0.00 0.00 2.92; Si2 -2.14 1.52 1.66; C3 -3.57 2.53 2.57; H4 -3.41 2.41 3.66; C5 -3.62 4.02 2.26; H6 -2.83 4.68 2.63; C7 -4.97 4.43 2.16; H8 -5.34 5.39 2.51; C9 -5.83 3.21 2.16; H10 -6.87 3.24 2.51; C11 -4.99 2.07 2.26; H12 -5.35 1.11 2.63; Si(s) 0.12 -0.08 0.67; Si(s) -3.38 2.39 -0.28; Ru(s) -0.76 2.32 -0.07; Ru(s) -2.44 -0.06 -0.07; Ru(s) -4.16 4.70 0.06; Ru(s) -5.81 2.35 0.06"}}, "run_times": ["a search for a fragment's poses with the learned potential PET-MAD (76 atoms): 453 s on 16 vCPUs (AMD EPYC).", "a search for a step's saddles with the learned potential PET-MAD (76 atoms): 473 s on 16 vCPUs (Intel Xeon).", "rev-vdW-DF2 search for a saddle and its ends in our DFT code, with the learned potential PET-MAD choosing the steps, 2 runs (76 atoms): 355 to 523 s each on 16 vCPUs (Intel Xeon).", "rev-vdW-DF2 relaxation of a slab in our DFT code (64 atoms): 22 s on 16 vCPUs (AMD EPYC).", "rev-vdW-DF2 single point on a slab in our DFT code, with a search for lower electronic states, 3 runs (64 to 76 atoms): 13 to 246 s each on 16 vCPUs (AMD EPYC, Intel Xeon).", "r²SCAN+rVV10 single point on a slab in our DFT code, with a search for lower electronic states, 2 runs (64 to 76 atoms): 57 to 135 s each on 16 vCPUs (AMD EPYC, Intel Xeon).", "optB88-vdW single point on a slab in our DFT code, with a search for lower electronic states, 2 runs (64 to 76 atoms): 25 to 41 s each on 16 vCPUs (AMD EPYC).", "RPBE single point on a slab in our DFT code, with a search for lower electronic states, 2 runs (64 to 76 atoms): 15 to 35 s each on 16 vCPUs (AMD EPYC).", "searches for saddles and their ends with a learned potential, and not DFT (76 atoms): 29 s on one shared H100.", "rev-vdW-DF2 force constants of an adsorbate by finite differences in our DFT code, 2 runs (76 atoms): 448 to 1,117 s each on 16 vCPUs (Intel Xeon)."]}